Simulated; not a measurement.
{"formula": "DyCoSn", "space_group": "Pnma", "property": "plasma frequency and Fermi velocity", "method": {"name": "r²SCAN", "program": "Our DFT code and BoltzTraP2 26.3.1", "known_error": "In our tests on 28 metals, its plasma frequencies missed the measured ones by 13% in the median and were mostly too high, most of all in the magnets Fe and FeSn, at 1.7 and 2.6 times the measured."}, "notes": ["BoltzTraP2 interpolated the bands from 4564 irreducible k-points. The sums over the Fermi surface are at 300 K, without spin–orbit coupling. The plasma frequency is Drude's, unscreened. All electrons are taken to have one mean free path λ, which isn't calculated. Correlations that make electrons heavier are left out.", "These are the figures of the magnetic order that is given, and can change much with that order.", "The remaining notes are on the crystal's structure and ground state.", "Dy is calculated as trivalent, with its 4f electrons held in the core, so their moment and levels are left out. Its PAW file is pslibrary's, regenerated with an added f projector that was set by agreement with VASP.", "r²SCAN puts the magnetic metals Cr, Fe and Co too low in energy beside many of their compounds, so one that has been made can seem unstable, most of all where that element is among its competing phases.", "A non-collinear magnetic order, of which none was calculated, may be lower.", "The ground state's values with spin–orbit coupling are our DFT code's without it, plus the changes that VASP finds in r²SCAN, since our DFT code can't add it with our PAW files that hold 4f electrons in the core.", "r²SCAN can give a metal moments that are too large, or that the real one lacks, and can choose the wrong order."], "caution": "The crystal's structure or ground state is in some doubt; see the notes after the results.", "values": {"plasma_frequency_eV": 1.54, "rms_fermi_velocity_1e5_m_per_s": 1.96, "resistivity_times_mean_free_path_1e-16_ohm_m2": 45.3, "lowest_plasma_frequency_eV": 1.46, "highest_plasma_frequency_eV": 1.6, "resistivity_times_mean_free_path_along_best_axis_1e-16_ohm_m2": 44.4, "resistivity_times_mean_free_path_along_worst_axis_1e-16_ohm_m2": 46.9}, "structure": {"cell": {"a": 7.344, "b": 4.584, "c": 7.437}, "sites": [["Dy", "4c", 0.024, 0.25, 0.2119], ["Co", "4c", 0.3429, 0.25, 0.9335], ["Sn", "4c", 0.2084, 0.25, 0.6026]], "relaxed_in": "r²SCAN", "starting_structure": "a calculated one from the Materials Project"}, "ground_state": {"method": "r²SCAN", "program": "our DFT code", "energy_above_hull_meV_per_atom": 51, "magnetic_order_without_4f_moments": "antiferromagnetic"}, "notes_on_the_results": {"notes": ["The plasma frequency is 1.60 eV along b, 1.55 along c and 1.46 along a, with a root mean square of 1.54. On their own k-mesh, these sums have 0.49 states per eV and atom at the Fermi level.", "The resistivity times λ is 44.4 × 10⁻¹⁶ Ω m² along b, 44.6 along c and 46.9 along a, with a harmonic mean of 45.3.", "The remaining notes are on the crystal's structure and ground state.", "Learned potentials relaxed some other structures of this formula and put them higher, and DFT didn't calculate them, so one may still be lower."]}, "run_times": {"this_property": ["Our DFT code, r²SCAN single point with band energies, 18 runs (12 atoms, 350 k-points, spin-polarised): from 37 s (bands at 91 k-points) to 2.3 min (bands at 570 k-points) on 16 vCPUs (AMD EPYC), summing to 21 min.", "BoltzTraP2, band interpolation and Boltzmann transport, 4 runs (12 atoms): from 3 s (12 bands, 91 irreducible k-points) to 15 s (14 bands, 1,635 irreducible k-points) on 4 vCPUs, summing to 27 s.", "BoltzTraP2, band interpolation and Boltzmann transport (12 atoms, 14 bands, 4,564 irreducible k-points): 40 s on 32 vCPUs (AMD EPYC).", "Together these used 6.1 vCPU-hours."]}}